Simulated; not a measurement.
{"film": "amorphous In–Ga–Zn oxide (In:Ga:Zn = 2:1:2)", "defect": "one F in place of an O", "series": "F atoms in place of O in amorphous In–Ga–Zn oxide (In:Ga:Zn = 2:1:2), from site to site", "method": "Plane-wave PAW DFT in our DFT code, at the one k-point (¼, ¼, ¼) and at the film's own fixed lattice. r²SCAN found the structures, with the middle of a smooth cutoff at 330 eV in the searches and then at 540 eV. HSE06, DD-PBE0 and HISS are single points at those structures, at 510 eV. DD-PBE0 has 1/ε∞ = 0.265 of exact exchange, by the film's calculated ε∞, and HISS is a double range-separated hybrid. An even number of electrons was relaxed without spin, and then tested for a lower magnetic state in r²SCAN, but not in the hybrids. \"HSE06, relaxed\" is no single point, but has each structure converged again in HSE06. At each charge DFT relaxed starting structures about the site. Where a first round of those gave a form of the wanted sort, with an even number of electrons, a learned potential proposed more. The lowest form of that sort was taken, which needn't be the lowest in the cell. Where hops were searched, it then settled, step by step, into any lower minimum that it reaches with its charge kept, either over less than 0.2 eV or, if that minimum is no hop away, by a way no higher than its lowest hop. The film wasn't annealed about it. At +1 it's the ion F⁻ at the chosen O's site, or within 2.5 Å of it. At −1, r²SCAN searched for a form that traps two further electrons on metals, of which one lies within 4.2 Å of that site or of the ion. Where there is none, or the level (+1/−1) lies over the conduction edge, it's a shallow donor as far as this search shows, and any such trap is at most metastable. Its starts had the ion at or beside its site, so that form and level are for an ion that has had no time to diffuse away. Parting into a neutral vacancy and a distant ion is often lower, and is estimated apart, where both were calculated. That adds the vacancy's formation energy to that of the added ion that is its cell's lowest in r²SCAN, with no interaction or barrier. Charge 0 wasn't searched, since all three traps of one electron that we tested gave it to the band in a larger cell. A formation energy has the Fermi level at the same method's conduction edge, counts F from ½F₂ and O from ½O₂ at rest, and has Kumagai and Oba's correction for a charge's images. A level (q/q′) is the Fermi level at which those charges' lowest forms tie. Unless they say otherwise, levels are counted from the same method's conduction edge in the perfect cell, with its atoms at rest, so a positive one is in the band. The valence edge is that cell's highest filled level, and a level under it means that the holes would rather be in the band. Two charges' forms may lie at different places, and what is calculated from both then includes the energy of that move. The edges are from a 2×2×2 mesh through Γ. Electrons that spread over more than a quarter of the atoms are the band's, and give no value. Atoms' charges and spins, lengths and harmonic wavenumbers are r²SCAN's, the last with all but the defect's own atoms held. A free energy adds the ideal gases, those atoms' modes and an O₂'s spin states, less the chosen O's three modes for each O of the film that those atoms include or replace, and no other change in the film's vibrations or edges. To see whether the glass itself had relaxed, each of r²SCAN's forms was undone and relaxed, which can miss a gain. A form one hop away wasn't, and may include one. It's the end of a hop that was recorded, and others may end lower. In, Ga and Zn count as bonded to O, F or N within 2.65, 2.35 and 2.5 Å, and to Cl within 0.35 more. Two anions are bonded within 2.1 Å, or 2.3 with Cl. A metal's count of O leaves out an added O₂. Its bond to O is broken or made if it passes that length by 0.15 Å on both sides. Coordinates are in Å from the middle of the defect's anions, or from the O that has most of a lone hole, as are a form's distances to the chosen site and to other forms. The film's change leaves out any atom that is added or taken out, with its bonds.", "film's_making": "The film is modelled by 7 cubic, periodic and stoichiometric cells of 161 atoms, with no surface and no hydrogen of their own. A learned potential cooled each from a melt, at 10 K/ps from 1,900 to 700 K, at no pressure. 1 more of this film's cells was dropped for beginning to crystallise. r²SCAN relaxed the cells to zero pressure, though a cube keeps a shear stress of about 1 GPa, and aged them: it put a vacancy (neutral, and +2) or a proton at each O, or a hydride beside each metal atom, relaxed, undid that and relaxed again, and kept any form that was over 0.04 eV lower with no O–O or metal–metal bond. A wider search can still find lower ones. A sputtered or ALD film isn't made so, and its structure may differ.", "known_errors": "At 30 sites of ten such defects in three compositions, r²SCAN's search was repeated with up to twice the starts and other random shakes. Of their 55 forms, 51 kept their energy within 0.05 eV. The other four differed by 0.3 to 0.5 eV (20 to 35% of r²SCAN's mean gap), two each way, so a search can miss a lower form. The two that fell were among the five traps beside F or Cl, so the level (+1/−1) may well be too high, there by 0.15 eV. In cells four times as large, relaxed again in r²SCAN at the lower cutoff and with no new search, 55 formation energies moved by 0.13 eV, and 39 levels by 0.12 (root mean squares; both about 9% of that gap). Those of charged added O, of two holes and of two trapped electrons moved by up to 0.5. At the same structures, 16 r²SCAN levels differed in VASP by 0.04 eV, and 47 formation energies by 0.08 (root mean squares; 3 and 6% of that gap). From each method's conduction edge, 27 two-electron levels of added O, and of N, F or Cl in an O's place, lay on average 0.60 eV higher in r²SCAN than in the RPA with G₀W₀'s edge, and 0.42 higher in HSE06 (20 and 14% of G₀W₀'s gap). DD-PBE0's and HISS's differed from the RPA's by 2 and 4% of it (root mean squares).", "lab_check": "No energy or level of this defect in an amorphous film was compared with a measurement, so those and their trends with composition are unchecked. In crystals, the enthalpies of making ZnF₂ and GaF₃ from their metals' oxides and F₂, with O₂ given off, were compared with measured ones, at 298 K and with r²SCAN's harmonic modes. HSE06's were 2.5% off (0.05 eV for each F; a root mean square), within our bar of 0.2 eV, r²SCAN's and DD-PBE0's 3%, and HISS's 6%. In crystalline In₂O₃ and ZnO, r²SCAN's search found no form that traps further electrons. That agrees with measured films of In₂O₃ and (Mg,Zn)O, in which F is a shallow donor, though most of their F gives no carrier. HSE06's gap of amorphous InGaZnO₄ is 21% under measured ones, and DD-PBE0's and HISS's are 8 to 9% over.", "cell": {"atoms": "In28 Ga14 Zn28 O91", "side_Å": 12.69, "film's_density_g/cm³": 6.03}, "site": "cell 7, site 105 (In2Zn), an O that was chosen at random, apart from its cell's others", "that_O_in_the_perfect_film": {"its_metals_(and_how_many_O_each_has)": "Zn at 1.98 Å (4 O), In at 2.08 Å (5 O), In at 2.09 Å (6 O)", "Bader_charge_e": -1.29, "electron's_potential_energy_over_the_mean_at_O_eV": 0.25, "atoms_within_3.5_Å_of_it_xyz": "O 0.00 0.00 0.00; Zn -1.04 0.06 1.68; In 2.06 0.13 -0.23; In -1.43 -0.74 -1.34; Zn -0.48 2.39 -0.79; O -2.02 1.32 -1.35; O -2.65 -0.63 0.72; O 1.54 2.30 -0.66; O 2.06 -2.03 0.44; O 0.02 -0.89 2.90; O 0.20 -2.52 -1.88; O -1.97 1.77 1.92; Zn 0.94 -2.34 2.11; O 2.48 -0.32 -2.22; O -0.43 -0.36 -3.32; Ga 1.14 -1.30 -2.98"}, "cell's_gap_eV": {"r²SCAN": 1.11, "HSE06": 2.23, "DD-PBE0": 3.07, "HISS": 3.14, "HSE06, relaxed": 2.27}, "calculated_static_permittivity_in_the_correction": 13.2, "charges": [{"charge": "+1", "starting_structures": "26", "it_is": "a fluoride ion", "its_anions": [{"atom": "F", "its_metals_(and_how_many_O_each_has)": "In at 2.15 Å (5 O), Zn at 2.22 Å (3 O), In at 2.39 Å (5 O)", "Bader_charge_e": -0.8}], "from_the_chosen_site_Å": 0.29, "film's_change": {"furthest_move": "In by 0.68 Å", "move_over_0.5_Å": "2 In", "bonds_broken": "2 In–O and 1 Zn–O", "bonds_made": "3 In–O"}, "atoms_within_3.5_Å_xyz": "F 0.00 0.00 0.00; In -1.49 -0.50 -1.47; Zn -1.30 0.33 1.77; In 2.35 0.35 -0.25; O 1.99 -1.72 0.51; O -2.71 -0.28 0.58; O 1.49 2.32 -0.42; O -1.84 1.62 -1.43; O 0.09 -2.19 -1.87; Zn -0.34 2.77 -0.81; O -0.11 -0.61 2.86; Zn 0.79 -2.07 2.12; O 2.42 -0.05 -2.27; Ga 1.09 -1.03 -3.02; O -0.46 -0.09 -3.38; Ga 1.07 -3.21 -0.59; O -1.80 2.10 2.09", "its_own_atoms'_wavenumbers_cm⁻¹": [348, 235, 210], "formation_energy_eV": {"r²SCAN": -1.51, "HSE06": -1.37, "DD-PBE0": -1.03, "HISS": -1.16, "HSE06, relaxed": -1.34}, "of_which_the_images'_correction_in_r²SCAN_eV": 0.1, "to_add_for_a_free_energy_eV": {"against": "1 bar of F₂ and 0.2 bar of O₂", "100 °C": -0.06}}, {"charge": "−1", "starting_structures": "45, of which 34 shared their charge with a band, or had no bond to hold it", "it_is": "a fluoride ion, with two electrons trapped near it", "its_anions": [{"atom": "F", "its_metals_(and_how_many_O_each_has)": "In at 2.20 Å (5 O), In at 2.22 Å (4 O), Zn at 2.30 Å (3 O)", "Bader_charge_e": -0.81}], "trapped_electrons": {"of_the_highest_filled_level": "Zn with 3 O has 22% (and gains 0.53 e), In with 4 O has 15% (and gains 0.47 e)", "closest_of_those_metals": "Zn–In at 2.60 Å, against 3.15 in the perfect film"}, "from_the_chosen_site_Å": 0.26, "film's_change": {"furthest_move": "O by 1.78 Å", "move_over_0.5_Å": "3 O and 2 In", "bonds_broken": "1 In–O and 3 Zn–O", "bonds_made": "4 In–O"}, "atoms_within_3.5_Å_xyz": "F 0.00 0.00 0.00; In -1.50 -0.57 -1.51; In 2.18 0.28 -0.31; Zn -1.24 0.42 1.89; O -2.54 -0.40 0.64; O 1.96 -1.79 0.46; O 1.46 2.28 -0.60; O -1.89 1.52 -1.43; O 0.09 -2.18 -1.92; Zn -0.37 2.75 -1.07; Zn 0.60 -2.17 2.09; O 2.42 -0.11 -2.32; Ga 1.08 -1.06 -3.10; O -0.16 0.96 3.34; Ga 1.06 -3.25 -0.70", "its_own_atoms'_wavenumbers_cm⁻¹": [365, 213, 207], "trapped_electrons'_Kohn–Sham_level_from_the_conduction_edge_eV": {"r²SCAN": -0.16, "HSE06": -0.69, "DD-PBE0": -1.44, "HISS": -1.14, "HSE06, relaxed": -0.79}, "formation_energy_eV": {"r²SCAN": 0.22, "HSE06": 0.24, "DD-PBE0": -0.09, "HISS": 0.23, "HSE06, relaxed": 0.2}, "of_which_the_images'_correction_in_r²SCAN_eV": 0.06, "to_add_for_a_free_energy_eV": {"against": "1 bar of F₂ and 0.2 bar of O₂", "100 °C": -0.06}}], "between_the_charges'_forms_in_r²SCAN_Å": {"+1 and −1": 0.2}, "levels_from_the_conduction_edge_eV": {"(+1/−1)": {"r²SCAN": 0.87, "HSE06": 0.8, "DD-PBE0": 0.47, "HISS": 0.7, "HSE06, relaxed": 0.77}}, "stablest_of_these_charges_at_the_conduction_edge,_before_any_hop": {"r²SCAN": "+1", "HSE06": "+1", "DD-PBE0": "+1", "HISS": "+1", "HSE06, relaxed": "+1"}, "those_methods_agree_on_it": true, "formation_energy_of_this_site's_bare_vacancy,_before_any_settling_elsewhere,_by_charge_eV": {"+2": {"r²SCAN": 2.74, "HSE06": 2.94, "DD-PBE0": 3.7, "HISS": 4.08, "HSE06, relaxed": 2.99}, "0": {"r²SCAN": 3.45, "HSE06": 3.14, "DD-PBE0": 3.17, "HISS": 3.41, "HSE06, relaxed": 3.08}}, "energy_of_filling_it_from_½F₂,_with_electrons_at_the_conduction_edge_eV": {"from charge 0 to +1": {"r²SCAN": -4.97, "HSE06": -4.51, "DD-PBE0": -4.2, "HISS": -4.57, "HSE06, relaxed": -4.42}, "from charge +2 to +1": {"r²SCAN": -4.25, "HSE06": -4.31, "DD-PBE0": -4.73, "HISS": -5.24, "HSE06, relaxed": -4.32}}, "if_it_parts_into_that_vacancy_and_a_distant_ion": {"added_ions_compared_in_this_cell": 2, "formation_energy_of_the_lowest_at_−1_eV": {"r²SCAN": -3.34, "HSE06": -3.29, "DD-PBE0": -3.68, "HISS": -3.91, "HSE06, relaxed": -3.32}, "its_sum_with_the_neutral_vacancy's_eV": {"r²SCAN": 0.11, "HSE06": -0.15, "DD-PBE0": -0.51, "HISS": -0.51, "HSE06, relaxed": -0.24}, "that_sum_over_the_searched_form_at_−1_eV": {"r²SCAN": -0.11, "HSE06": -0.39, "DD-PBE0": -0.42, "HISS": -0.74, "HSE06, relaxed": -0.44}, "level_(+1/−1)_with_that_sum,_from_the_conduction_edge_eV": {"r²SCAN": 0.81, "HSE06": 0.61, "DD-PBE0": 0.26, "HISS": 0.33, "HSE06, relaxed": 0.55}, "note": "The bare vacancy is shallow in r²SCAN, so the band may take its electrons."}, "notes": ["At charge −1, in r²SCAN, the highest filled level lies over the conduction edge or within 0.3 eV of it, so in a larger cell the band may take its electrons.", "In r²SCAN, HSE06, DD-PBE0, HISS and relaxed HSE06 it's a shallow donor here, unless the ion can leave its site behind, and this form at −1 is at most metastable."], "note_on_the_runs": "A run of rough relaxations has up to four, with the time of all and the steps of the longest.", "run_times": ["rough r²SCAN relaxations of a search, in our DFT code, 30 runs (161 atoms): 84 to 1,431 s each on 4 vCPUs (AMD EPYC, Intel Xeon).", "relaxations with a learned potential, and not DFT (161 atoms): 5 s on one shared H100.", "r²SCAN relaxation and single point, in our DFT code, 4 runs (161 atoms): 149 to 589 s each on 8 vCPUs (AMD EPYC, Intel Xeon).", "single points in HSE06, DD-PBE0, HISS, with the search for lower states, in our DFT code, 2 runs (161 atoms): 44 to 45 s each on one H100.", "HSE06 relaxation and single point, in our DFT code, 2 runs (161 atoms): 25 to 26 s each on one H100.", "r²SCAN force constants by finite differences, in our DFT code, 3 runs (161 atoms): 151 to 488 s each on 8 vCPUs (AMD EPYC, Intel Xeon).", "the molecule F₂ in each method, with its modes, in our DFT code (2 atoms): 199 s on 8 vCPUs (AMD EPYC).", "the molecule O₂ in each method, in our DFT code (2 atoms): 48 s on one H200.", "rough r²SCAN relaxations of a search, in our DFT code (161 atoms): 15 s on one H100.", "r²SCAN relaxation and single point, in our DFT code (161 atoms): 20 s on one H200.", "single points in HSE06, DD-PBE0, HISS, with the search for lower states, in our DFT code (161 atoms): 41 s on one H200.", "HSE06 relaxation and single point, in our DFT code (161 atoms): 20 s on one H200.", "single points in r²SCAN, HSE06, DD-PBE0, HISS, with the search for lower states, in our DFT code (161 atoms): 128 s on one H200.", "single points in HSE06, with the search for lower states, in our DFT code (161 atoms): 36 s on one H200."]}